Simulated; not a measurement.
{"material": "amorphous SiO₂/largely crystalline HfO₂ with an oxide layer of 50% Ca and 50% U", "family": "dipole layers between amorphous silica and largely crystalline hafnia", "design": {"dopant": "U", "codopant": "Ca", "share": 50}, "added_cations_1e14_per_cm2": {"Ca": 3.63, "U": 3.63}, "method": "Learned potentials made this structure. NEP89 quenched the two films, and PET-MAD relaxed them, and then, with every mass set to 25 u, melted the middle of the stack at 5000 K, held it at 3200 K for 4.5 ps, cooled it to 1400 K in 9 ps and then to 100 K, and relaxed it. r²SCAN at 500 eV (PAW, Γ point, dipole correction) then relaxed it for up to 12 steps, towards 0.12 eV/Å. Atoms tagged 0 stayed where the potentials put them, and those tagged 2 moved as one body. The undoped stacks' and crystalline oxides' values were calculated beforehand in the DFT code, with the same PAW files. A threshold shift is the vacuum step of a blank, which is the same stack with a layer of HfO₂, less this stack's.", "check_against_measurements": "This method missed its check: for six elements, differences between mean shifts were 0.32 V off, where 0.25 was allowed and predicting no change gives 0.44. That supports a large change's direction, and not its size. The other quantities are unchecked. No measured shift was compared for Ca. No measured shift was compared for U.", "limits": "There is no silicon channel, gate metal or fixed charge, and the layer was put at the interface by hand. The potentials have no explicit long-range electrostatics. PET-MAD's energies favour large dipoles more than r²SCAN's do, so it probably exaggerates differences between layers. The slab's free faces can set its gap. The melt's height is fixed by an assumed volume for each oxide, which the added thickness mostly repeats.", "note": "This is one small glass. Its step scatters from glass to glass by 0.6 to 1.2 V, depending on the layer, so only the mean of many is a prediction. A state's shares are as the DFT code divides it among the atoms, and another division would give other shares.", "zero_of_the_shifts": "The blank only adds HfO₂ to HfO₂, which should shift nothing, yet its vacuum step lies 0.26 ± 0.05 V from that of the stack with no layer, for an unknown cause. So the zero of these shifts is unsure by about that much, and those from the blank were mostly more negative than the measured ones.", "threshold_shift_of_all_cells_V": {"mean": -0.321, "standard_error": 0.074, "cells": 124, "mean_from_the_stack_with_no_layer": -0.041}, "r2SCAN": {"vacuum_step_hafnia_less_silica_eV": -1.004, "slab_gap_eV": 1.941, "highest_filled_state_shares": {"O": 0.92, "Si": 0.03, "Hf": 0.0, "Ca": 0.02, "U": 0.03}, "lowest_empty_state_shares": {"O": 0.1, "Si": 0.0, "Hf": 0.0, "Ca": 0.0, "U": 0.89}, "threshold_shift_V": -0.995, "largest_force_left_eV_per_angstrom": 0.108, "dopants": {"Ca": {"effective_coordination_number": 5.34, "oxygen_bond_angstrom": 2.331, "share_of_its_oxygens_on_Si": 0.33, "share_of_its_oxygens_on_Hf": 0.58}, "U": {"effective_coordination_number": 4.42, "oxygen_bond_angstrom": 2.017, "share_of_its_oxygens_on_Si": 0.17, "share_of_its_oxygens_on_Hf": 0.56}}, "Si_O_Si_bridges": 41, "oxygens_on_one_Si": 13, "O_O_bonds": 0}, "HSE06_on_that_structure": {"vacuum_step_hafnia_less_silica_eV": -1.073, "slab_gap_eV": 3.284}, "structure_from_the_learned_potentials": {"cell_angstrom": [10.5, 10.5, 29.0], "elements": "O O O O Si O O Si O O O Si O O Si O O Si O O O O O O O O O O Si O Si O Si O O Si O Si O O O O Si O Si O O Si O O Si Si Si O O Si O O O O O Si Si O Si Si O Si Si Si O O O O O O O O O O O Hf Hf O Hf Hf O O O O O O O O O O O O O Hf O Hf O Hf O O O Hf O O O O Hf O O O O O Hf O Hf O Hf Hf Hf Hf Hf Hf Hf Hf O O O Hf Hf O O Hf O O O Hf O Hf O O O Ca O O Ca O O U O Ca U O O O O O Ca U O O U O", "tags": "101111010100111100110011010010011000100010010101010101110000000101001001112111112221212111222121222222121211122211112212112111112122122222221112111111111111111111111111", "positions_angstrom": [[1.119, 1.914, 9.676], [8.316, 8.392, 5.208], [1.513, 4.413, 10.468], [9.722, 9.838, 14.253], [0.414, 3.188, 10.442], [9.14, 6.581, 13.854], [6.318, 6.711, 5.029], [9.387, 2.734, 13.155], [1.421, 1.264, 5.283], [2.867, 3.282, 14.119], [6.534, 1.057, 5.708], [5.37, 5.598, 5.721], [3.781, 9.358, 9.93], [4.244, 5.618, 9.6], [10.333, 7.202, 12.93], [10.41, 2.58, 11.863], [9.181, 1.003, 5.349], [1.27, 0.757, 8.58], [4.808, 7.855, 12.739], [6.688, 5.512, 14.053], [0.269, 9.429, 5.484], [5.67, 9.144, 5.516], [9.615, 8.09, 11.74], [3.086, 7.646, 8.203], [2.613, 5.385, 7.324], [4.972, 3.914, 15.525], [7.86, 4.992, 7.885], [8.038, 2.604, 7.066], [1.742, 5.858, 11.241], [3.978, 0.631, 5.484], [2.709, 4.539, 5.94], [9.269, 6.266, 9.703], [2.427, 8.462, 9.414], [3.137, 3.019, 6.237], [5.168, 0.045, 7.781], [8.206, 8.943, 8.108], [1.379, 9.714, 9.193], [0.126, 0.5, 5.867], [1.202, 4.577, 5.348], [2.591, 0.856, 7.653], [0.364, 5.905, 12.093], [9.595, 8.329, 7.53], [6.825, 8.054, 5.791], [1.825, 7.324, 10.417], [2.78, 1.459, 6.152], [6.086, 0.079, 10.307], [8.992, 4.563, 5.546], [8.626, 7.356, 10.696], [10.44, 6.802, 5.556], [3.354, 5.915, 15.08], [10.389, 5.257, 6.028], [8.341, 0.08, 14.354], [3.793, 6.082, 8.165], [1.095, 7.794, 13.704], [9.574, 3.655, 9.635], [3.439, 4.283, 15.276], [3.939, 5.173, 5.052], [8.042, 10.459, 7.543], [7.034, 8.044, 7.42], [0.086, 0.824, 7.479], [4.993, 6.322, 7.122], [9.786, 8.22, 5.914], [7.77, 4.099, 6.536], [8.068, 8.564, 9.707], [9.235, 4.966, 8.755], [5.002, 10.16, 9.304], [6.305, 4.276, 5.877], [5.329, 0.082, 6.158], [8.008, 5.631, 13.172], [7.97, 1.132, 6.431], [10.423, 5.112, 7.663], [9.56, 2.146, 18.306], [7.313, 5.941, 17.902], [9.886, 3.796, 20.306], [5.814, 7.291, 23.916], [2.327, 9.089, 18.509], [7.123, 3.766, 19.518], [7.453, 8.918, 17.848], [6.277, 7.554, 15.738], [2.849, 9.771, 13.264], [8.576, 2.04, 22.154], [1.856, 9.037, 23.543], [4.443, 0.288, 22.443], [7.389, 7.184, 20.138], [9.69, 3.79, 22.443], [5.925, 5.696, 19.741], [5.855, 5.534, 21.96], [10.387, 0.574, 16.585], [4.12, 1.475, 12.194], [10.308, 7.364, 20.264], [8.256, 7.286, 23.969], [3.004, 0.287, 23.967], [3.328, 5.538, 22.155], [7.196, 0.845, 19.073], [0.563, 7.29, 23.915], [2.314, 5.875, 18.821], [5.814, 3.787, 23.918], [0.606, 9.036, 21.958], [3.004, 3.787, 23.971], [1.856, 5.537, 23.543], [8.255, 0.287, 23.967], [7.108, 9.036, 23.544], [4.459, 2.192, 18.407], [1.857, 2.035, 23.543], [4.652, 3.935, 20.306], [0.605, 5.538, 21.957], [9.881, 0.282, 20.269], [0.721, 9.262, 19.85], [4.676, 7.11, 20.347], [3.327, 2.039, 22.154], [8.578, 9.037, 22.154], [8.576, 5.538, 22.153], [0.673, 5.407, 19.896], [7.629, 3.836, 16.465], [9.77, 5.683, 18.48], [4.888, 0.311, 14.784], [8.255, 3.789, 23.97], [5.854, 2.029, 21.961], [3.168, 7.542, 13.706], [0.604, 2.029, 21.959], [8.63, 0.156, 17.831], [1.286, 7.269, 16.658], [7.107, 2.036, 23.545], [8.616, 7.391, 18.67], [3.33, 0.442, 18.716], [3.369, 3.907, 18.571], [0.537, 2.036, 19.849], [8.603, 4.038, 18.154], [4.442, 3.789, 22.447], [5.925, 2.134, 19.83], [3.004, 7.287, 23.968], [5.855, 9.035, 21.96], [4.822, 10.181, 17.456], [9.693, 0.288, 22.442], [7.107, 5.537, 23.545], [3.327, 9.038, 22.153], [0.564, 3.789, 23.913], [4.442, 7.289, 22.444], [5.814, 0.289, 23.916], [0.563, 0.288, 23.915], [1.859, 3.669, 19.932], [6.323, 5.233, 16.113], [2.57, 3.904, 16.621], [9.693, 7.288, 22.441], [3.485, 8.486, 15.526], [4.637, 0.375, 20.264], [10.408, 2.724, 14.417], [5.92, 9.004, 19.643], [8.361, 1.49, 13.444], [4.852, 5.154, 17.935], [5.136, 5.936, 11.596], [9.913, 9.065, 18.301], [4.703, 7.689, 17.798], [5.771, 9.378, 15.844], [1.896, 0.442, 20.187], [0.901, 9.33, 15.434], [3.01, 7.257, 17.268], [2.086, 0.935, 15.357], [7.599, 6.419, 11.677], [8.575, 4.124, 12.888], [7.821, 0.332, 15.957], [2.969, 5.926, 12.285], [5.515, 9.951, 12.385], [0.647, 2.385, 16.348], [7.072, 9.648, 13.916], [1.836, 1.852, 18.127], [3.06, 1.203, 13.677], [10.371, 4.034, 16.767]]}, "structure_after_r2SCAN": {"cell_angstrom": [10.5, 10.5, 29.0], "elements": "O O O O Si O O Si O O O Si O O Si O O Si O O O O O O O O O O Si O Si O Si O O Si O Si O O O O Si O Si O O Si O O Si Si Si O O Si O O O O O Si Si O Si Si O Si Si Si O O O O O O O O O O O Hf Hf O Hf Hf O O O O O O O O O O O O O Hf O Hf O Hf O O O Hf O O O O Hf O O O O O Hf O Hf O Hf Hf Hf Hf Hf Hf Hf Hf O O O Hf Hf O O Hf O O O Hf O Hf O O O Ca O O Ca O O U O Ca U O O O O O Ca U O O U O", "tags": "101111010100111100110011010010011000100010010101010101110000000101001001112111112221212111222121222222121211122211112212112111112122122222221112111111111111111111111111", "positions_angstrom": [[1.141, 1.949, 9.662], [8.316, 8.392, 5.208], [1.549, 4.484, 10.5], [9.677, 10.259, 14.195], [0.466, 3.248, 10.416], [9.102, 6.743, 13.785], [6.318, 6.711, 5.029], [9.298, 3.0, 13.013], [1.421, 1.264, 5.283], [2.809, 3.751, 14.033], [6.534, 1.057, 5.708], [5.37, 5.598, 5.721], [3.772, 9.38, 9.89], [4.226, 5.669, 9.617], [10.353, 7.309, 12.898], [10.432, 2.724, 11.853], [9.181, 1.003, 5.349], [1.27, 0.757, 8.58], [4.715, 8.272, 12.565], [6.568, 5.842, 13.867], [0.269, 9.429, 5.484], [5.67, 9.144, 5.516], [9.689, 8.155, 11.655], [3.088, 7.652, 8.172], [2.613, 5.385, 7.324], [4.926, 4.317, 15.487], [7.86, 4.992, 7.885], [8.038, 2.604, 7.066], [1.779, 5.948, 11.261], [3.978, 0.631, 5.484], [2.709, 4.539, 5.94], [9.254, 6.284, 9.689], [2.428, 8.48, 9.372], [3.137, 3.019, 6.237], [5.168, 0.045, 7.781], [8.206, 8.943, 8.108], [1.37, 9.726, 9.183], [0.126, 0.5, 5.867], [1.202, 4.577, 5.348], [2.591, 0.856, 7.653], [0.421, 5.979, 12.151], [9.595, 8.329, 7.53], [6.825, 8.054, 5.791], [1.791, 7.368, 10.371], [2.78, 1.459, 6.152], [6.063, 0.217, 10.266], [8.992, 4.563, 5.546], [8.663, 7.444, 10.638], [10.44, 6.802, 5.556], [3.494, 6.401, 14.976], [10.389, 5.257, 6.028], [8.301, 0.496, 14.292], [3.793, 6.082, 8.165], [1.046, 8.016, 13.676], [9.604, 3.667, 9.622], [3.423, 4.762, 15.158], [3.939, 5.173, 5.052], [8.042, 10.459, 7.543], [7.034, 8.044, 7.42], [0.086, 0.824, 7.479], [4.993, 6.322, 7.122], [9.786, 8.22, 5.914], [7.77, 4.099, 6.536], [8.076, 8.645, 9.696], [9.235, 4.966, 8.755], [4.985, 10.216, 9.308], [6.305, 4.276, 5.877], [5.329, 0.082, 6.158], [7.94, 5.859, 13.064], [7.97, 1.132, 6.431], [10.423, 5.112, 7.663], [9.536, 2.827, 18.068], [7.236, 6.565, 17.73], [9.801, 4.489, 20.088], [5.75, 8.002, 23.72], [2.302, 9.741, 18.328], [7.055, 4.436, 19.299], [7.37, 9.565, 17.628], [6.169, 7.969, 15.566], [2.596, 10.139, 13.316], [8.513, 2.751, 21.957], [1.793, 9.748, 23.346], [4.379, 0.999, 22.247], [7.337, 7.868, 19.937], [9.627, 4.501, 22.246], [5.851, 6.4, 19.549], [5.791, 6.245, 21.764], [10.391, 1.146, 16.448], [4.015, 1.714, 12.078], [10.216, 8.044, 20.068], [8.192, 7.997, 23.772], [2.94, 0.998, 23.77], [3.264, 6.249, 21.958], [7.155, 1.511, 18.905], [0.5, 8.0, 23.718], [2.282, 6.547, 18.73], [5.75, 4.498, 23.721], [0.542, 9.747, 21.761], [2.941, 4.498, 23.774], [1.792, 6.248, 23.346], [8.192, 0.998, 23.77], [7.045, 9.747, 23.347], [4.404, 2.868, 18.241], [1.793, 2.746, 23.346], [4.597, 4.64, 20.106], [0.541, 6.249, 21.76], [9.818, 0.964, 20.031], [0.666, 9.927, 19.651], [4.607, 7.813, 20.139], [3.264, 2.75, 21.957], [8.515, 9.748, 21.957], [8.512, 6.249, 21.956], [0.591, 6.1, 19.713], [7.594, 4.474, 16.277], [9.742, 6.362, 18.234], [4.817, 0.697, 14.505], [8.191, 4.5, 23.774], [5.791, 2.74, 21.764], [3.138, 7.955, 13.61], [0.54, 2.74, 21.762], [8.611, 0.814, 17.68], [1.401, 7.818, 16.545], [7.043, 2.747, 23.348], [8.55, 8.03, 18.46], [3.269, 1.118, 18.535], [3.276, 4.548, 18.44], [0.477, 2.722, 19.674], [8.549, 4.731, 17.952], [4.378, 4.5, 22.25], [5.882, 2.814, 19.64], [2.941, 7.998, 23.771], [5.792, 9.746, 21.764], [4.82, 10.91, 17.242], [9.629, 0.999, 22.245], [7.044, 6.248, 23.348], [3.264, 9.748, 21.957], [0.5, 4.5, 23.716], [4.379, 8.0, 22.247], [5.751, 1.0, 23.72], [0.5, 0.999, 23.718], [1.774, 4.359, 19.789], [6.19, 5.783, 15.939], [2.5, 4.533, 16.498], [9.629, 7.999, 22.245], [3.598, 8.955, 15.438], [4.573, 1.058, 20.068], [10.215, 3.073, 14.341], [5.901, 9.713, 19.502], [8.234, 1.785, 13.234], [4.701, 5.9, 17.736], [5.136, 6.272, 11.575], [9.846, 9.694, 18.11], [4.814, 8.482, 17.684], [5.764, 9.838, 15.849], [1.835, 1.111, 19.996], [0.924, 9.82, 15.278], [3.111, 7.843, 17.214], [2.156, 1.442, 15.378], [7.561, 6.643, 11.599], [8.472, 4.364, 12.689], [7.793, 0.958, 15.828], [2.999, 6.19, 12.287], [5.572, 10.338, 12.391], [0.59, 2.98, 16.214], [7.056, 9.978, 13.988], [1.798, 2.566, 18.002], [3.046, 1.592, 13.644], [10.345, 4.66, 16.49]]}, "run_times": ["melt and quench of 2 cells with the learned potential PET-MAD, 64 runs (168 atoms): 3,967 to 7,503 s each on 4 vCPUs (AMD EPYC).", "r²SCAN relaxation, 128 runs (168 atoms): 435 to 2,648 s each on 16 vCPUs (AMD EPYC, Intel Xeon).", "HSE06 single point, 4 runs (168 atoms): 721 to 2,052 s each on 16 vCPUs (AMD EPYC, Intel Xeon)."]}